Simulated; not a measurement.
{"formula": "CuIn2Se4", "space_group": "I-4", "property": "Bader charges", "method": {"name": "r²SCAN+rVV10, with Bader's analysis of the density", "program": "our DFT code", "known_error": "In our tests on over 100 crystals, our DFT code's and VASP's mean charges of an element differed by 0.01 e in the median, and by about 0.3 e at most, in perchlorates, where our DFT code's match a calculation with all the electrons."}, "notes": ["A Bader charge is not an oxidation state: in a salt it's usually smaller, and in an alloy it also counts how the atoms share the space.", "Our own script averages the atoms' charges, and gives any maximum of the density on a bond between two like atoms of a non-metal or metalloid to those atoms.", "Electrons between the atoms, as in an electride, count as an atom's unless the density has a maximum there."], "structure": {"cell": {"a": 5.619, "c": 11.417}, "sites": [["Cu", "2a", 0, 0, 0], ["In", "2b", 0, 0, 0.5], ["In", "2c", 0, 0.5, 0.25], ["Se", "8g", 0.2053, 0.2616, 0.8697]], "relaxed_in": "r²SCAN+rVV10", "starting_structure": "a calculated one from the Materials Project"}, "values": {"mean_charges_e": {"Cu": 0.48, "In": 1.09, "Se": -0.66}, "mean_basin_volumes_Å3": {"Cu": 14.7, "In": 20.7, "Se": 31.0}}, "ground_state": {"method": "r²SCAN+rVV10", "program": "our DFT code", "energy_above_hull_meV_per_atom": 52, "magnetic_order": "none"}, "run_times": {"this_property": ["Our DFT code, r²SCAN+rVV10 single point with Bader charges (7 atoms, 600 k-points): 9 s on 16 vCPUs (AMD EPYC)."]}}